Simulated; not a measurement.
{"property": "binding energies and charge levels of a defect pair", "host": "monoclinic HfO₂", "formula": "HfO2", "space_group": "P2_1/c", "defect": "S on a site of O next to an interstitial Cu", "symbol": "S_O–Cu_i", "method": "The defects' values and the gaps are calculated by DFT, and not measured. The main ones are the hybrid HSE06's, with PBE0's and r²SCAN's beside them where those were obtained. The program is the DFT code, a plane-wave PAW code, at 420 eV, with one mean-value k-point in each supercell. In every functional the cell is held at r²SCAN's lattice, and the host's sites and the distances between them are r²SCAN's. At each charge r²SCAN relaxed many starts in the small cell (sites, bonds made or broken, spins and random moves), and the best of those in the main cell. HSE06 then relaxed the best few at the charges that might be stable, with further starts where a carrier might settle on one atom. PBE0, whose gap is wider, relaxed HSE06's lowest states again. Charged cells have Kumagai and Oba's correction (Phys. Rev. B 89, 195205), by our own code, with the static permittivity. Band edges are the perfect crystal's in the same functional, a hybrid's from a coarse mesh plus r²SCAN's change to a fine one, and they aren't shifted to the measured gap. As a check of the size, r²SCAN's lowest structures were relaxed again in the large cell. There is no spin–orbit coupling, dispersion term or vibrational energy. Each run's spin is collinear and fixed. Open shells with no net spin were tried only on dangling bonds in a covalent crystal, or where some moments had turned over by themselves. Holes on separate anions were mostly tried only with parallel spins, so their net spin is undecided.", "known_error": "Against 60 measured levels of pairs, most of them in Si and none a deep one in an oxide, this method's HSE06 missed by 0.09 eV on average and by at most 0.42, so close levels or spins may be in the wrong order, and 14 of the 60 came out metastable or at or beyond a band's edge. Against 18 measured binding energies HSE06 missed by 0.21 eV on average and by at most 0.74, nearly always binding too strongly. Other functionals' values weren't checked against measurements. Levels in wide-gap oxides and nitrides are probably less sure, since they move with the share of exact exchange. The large cell moved about 95% of r²SCAN's levels and bindings by 0.09 eV or less, though it tends to move a layered host's further. Searching 61 defects again, with three times the random moves, found a lower state in HSE06 for 5 of them, by 0.2 to 0.5 eV, and at 7 of 183 stable charges.", "definitions": "The two parts are nearest neighbours of their kinds of site, and an interstitial lies beside its partner or on an atom beside it. A binding energy is the separate parts' energy less the pair's, so it's positive where they attract. At a fixed charge the parts share it in the cheapest way that their counted states allow, which may leave a hole (h⁺) or an electron (e⁻) to the crystal. At a given Fermi level each has its own stable charge, and electrons come and go at that level. A neutral defect is the lowest of its neutral state and its charged ones with their carriers given to the crystal, at the band's edge or self-trapped. Each charge has the lowest sites, shape and spin that were found for it, so a level may join states on unlike sites. Levels are thermodynamic. Stable charges, structures and unlabelled values are HSE06's. A level at or just beyond an edge is of a localised state, and may lie inside the real gap, above all where HSE06's is too narrow. Another functional's values are for the same charges, from its own valence band, and may lie outside its own gap. They're left out where no such state was obtained in it, or its lowest isn't counted. A state isn't counted if a carrier has over 30% of its weight spread on the far half of the atoms, so shallow, hydrogen-like levels are missing, and such a donor or acceptor shows as charged across the gap. Nor is one in which the host breaks down at an extreme charge, by joining its anions with more holes than the parts bring or by further atoms leaving their sites, though most that have a milder charge's shape do count, as do most pairs with v_O at +2. Such states weren't searched in full. A state's energy is its cell's less the perfect cell's, with its electrons exchanged at the valence band's top and no reservoir for its atoms. Its nearest atoms are in Å from its middle. An atom's moment is the spin in its share of the cell, which can be a neighbour's dangling bond's. A small v is a vacancy.", "notes_with_values_in_HSE06_unless_they_name_another_method": ["Some of these results are doubtful; see the notes after them."], "band_gap_eV": {"HSE06": 5.69, "PBE0": 6.45, "r2SCAN": 4.59}, "binding_energies": {"at_fixed_charge": [{"reaction": "S_O(+6) + Cu_i(+2) → S_O–Cu_i(+8)", "doubt": "Undecided, since in HSE06 it would move by -1.4 eV with the rearranged states that aren't counted.", "binding_eV": {"HSE06": -2.25, "PBE0": -2.25, "r2SCAN": -2.16, "r2SCAN_in_the_large_cell": -2.15}}, {"reaction": "S_O(+4) + Cu_i(+3) → S_O–Cu_i(+7)", "doubt": "Undecided, since in HSE06 it would move by -0.4 eV with the rearranged states that aren't counted.", "binding_eV": {"HSE06": -1.33, "PBE0": -1.33, "r2SCAN": -1.74, "r2SCAN_in_the_large_cell": -2.03}}, {"reaction": "S_O(+4) + Cu_i(+2) → S_O–Cu_i(+6)", "binding_eV": {"HSE06": -1.39, "PBE0": -1.39, "r2SCAN": -1.35, "r2SCAN_in_the_large_cell": -1.4}}, {"reaction": "S_O(+2) + Cu_i(+2) → S_O–Cu_i(+4)", "binding_eV": {"HSE06": -0.53, "PBE0": -0.54, "r2SCAN": -0.52, "r2SCAN_in_the_large_cell": -0.49}}, {"reaction": "S_O(0) + Cu_i(+2) → S_O–Cu_i(+2)", "binding_eV": {"HSE06": 0.5, "PBE0": 0.5, "r2SCAN": 0.53, "r2SCAN_in_the_large_cell": 0.51}}, {"reaction": "S_O(0) + Cu_i(+1) → S_O–Cu_i(+1)", "binding_eV": {"HSE06": 0.79, "PBE0": 0.79, "r2SCAN": 0.75, "r2SCAN_in_the_large_cell": 0.74}}, {"reaction": "S_O(0) + Cu_i(-1) → S_O–Cu_i(-1)", "binding_eV": {"HSE06": 0.97, "PBE0": 0.96, "r2SCAN": 0.88, "r2SCAN_in_the_large_cell": 0.9}}], "by_fermi_level_in_HSE06": [{"fermi_level": "the host's own trapped hole's", "reaction": "S_O(+8) + Cu_i(+3) + 3 e⁻ → S_O–Cu_i(+8)", "doubt": "Undecided, since in HSE06 it would move by -0.8 eV with the rearranged states that aren't counted.", "binding_eV": {"HSE06": -3.35}}, {"fermi_level": "mid-gap", "reaction": "S_O(0) + Cu_i(+1) → S_O–Cu_i(+1)", "binding_eV": {"HSE06": 0.79}}, {"fermi_level": "the conduction band's bottom", "reaction": "S_O(-1) + Cu_i(-1) → S_O–Cu_i(-1) + e⁻", "binding_eV": {"HSE06": 0.85}}], "between_neutral_defects_in_HSE06": {"binding_eV": {"HSE06": 0.81}, "with_their_carriers_in_the_crystal": []}}, "stable_charges_in_HSE06": [8, 7, 6, 4, 2, 1, -1], "charge_transition_levels": [{"transition": "(+8/+7)", "above_valence_band_eV": {"HSE06": 0.53, "PBE0": 0.91, "r2SCAN": -0.28, "r2SCAN_in_the_large_cell": 0.02}, "below_conduction_band_in_HSE06_eV": 5.16}, {"transition": "(+7/+6)", "above_valence_band_eV": {"HSE06": 0.64, "PBE0": 1.02, "r2SCAN": -0.09, "r2SCAN_in_the_large_cell": -0.31}, "below_conduction_band_in_HSE06_eV": 5.04}, {"transition": "(+6/+4)", "above_valence_band_eV": {"HSE06": 1.03, "PBE0": 1.41, "r2SCAN": 0.25, "r2SCAN_in_the_large_cell": 0.24}, "below_conduction_band_in_HSE06_eV": 4.65}, {"transition": "(+4/+2)", "above_valence_band_eV": {"HSE06": 1.51, "PBE0": 1.89, "r2SCAN": 0.7, "r2SCAN_in_the_large_cell": 0.74}, "below_conduction_band_in_HSE06_eV": 4.18}, {"transition": "(+2/+1)", "above_valence_band_eV": {"HSE06": 2.12, "PBE0": 2.5, "r2SCAN": 1.46, "r2SCAN_in_the_large_cell": 1.46}, "below_conduction_band_in_HSE06_eV": 3.57}, {"transition": "(+1/-1)", "above_valence_band_eV": {"HSE06": 4.76, "PBE0": 5.16, "r2SCAN": 3.95, "r2SCAN_in_the_large_cell": 3.93}, "below_conduction_band_in_HSE06_eV": 0.93}], "levels_of_metastable_charges_between": [{"transition": "(+6/+5)", "above_valence_band_eV": {"HSE06": 1.2, "r2SCAN": 0.37}, "below_conduction_band_in_HSE06_eV": 4.49}, {"transition": "(+5/+4)", "above_valence_band_eV": {"HSE06": 0.86, "r2SCAN": 0.13}, "below_conduction_band_in_HSE06_eV": 4.82}, {"transition": "(+4/+3)", "above_valence_band_eV": {"HSE06": 1.89, "r2SCAN": 0.87}, "below_conduction_band_in_HSE06_eV": 3.8}, {"transition": "(+3/+2)", "above_valence_band_eV": {"HSE06": 1.13, "r2SCAN": 0.54}, "below_conduction_band_in_HSE06_eV": 4.56}, {"transition": "(+1/0)", "above_valence_band_eV": {"HSE06": 4.97, "r2SCAN": 4.13}, "below_conduction_band_in_HSE06_eV": 0.71}, {"transition": "(0/-1)", "above_valence_band_eV": {"HSE06": 4.54, "r2SCAN": 3.77}, "below_conduction_band_in_HSE06_eV": 1.14}], "parts_alone": {"S_O": {"stable_charges_in_HSE06": [8, 6, 4, 2, 0, -1], "charge_transition_levels": [{"transition": "(+8/+6)", "above_valence_band_eV": {"HSE06": 0.42, "PBE0": 0.8, "r2SCAN": -0.34, "r2SCAN_in_the_large_cell": -0.28}, "below_conduction_band_in_HSE06_eV": 5.27}, {"transition": "(+6/+4)", "above_valence_band_eV": {"HSE06": 1.02, "PBE0": 1.39, "r2SCAN": 0.22, "r2SCAN_in_the_large_cell": 0.23}, "below_conduction_band_in_HSE06_eV": 4.67}, {"transition": "(+4/+2)", "above_valence_band_eV": {"HSE06": 1.46, "PBE0": 1.84, "r2SCAN": 0.67, "r2SCAN_in_the_large_cell": 0.69}, "below_conduction_band_in_HSE06_eV": 4.22}, {"transition": "(+2/0)", "above_valence_band_eV": {"HSE06": 2.02, "PBE0": 2.41, "r2SCAN": 1.23, "r2SCAN_in_the_large_cell": 1.24}, "below_conduction_band_in_HSE06_eV": 3.66}, {"transition": "(0/-1)", "above_valence_band_eV": {"HSE06": 5.57, "PBE0": 5.98, "r2SCAN": 4.71}, "below_conduction_band_in_HSE06_eV": 0.12}], "levels_of_metastable_charges_between": [{"transition": "(+8/+7)", "above_valence_band_eV": {"HSE06": 1.33, "r2SCAN": 0.43}, "below_conduction_band_in_HSE06_eV": 4.35}, {"transition": "(+6/+5)", "above_valence_band_eV": {"HSE06": 1.72, "r2SCAN": 0.73}, "below_conduction_band_in_HSE06_eV": 3.97}, {"transition": "(+5/+4)", "above_valence_band_eV": {"HSE06": 0.32, "r2SCAN": -0.29}, "below_conduction_band_in_HSE06_eV": 5.37}, {"transition": "(+4/+3)", "above_valence_band_eV": {"HSE06": 2.04, "PBE0": 2.42, "r2SCAN": 1.09, "r2SCAN_in_the_large_cell": 1.15}, "below_conduction_band_in_HSE06_eV": 3.64}, {"transition": "(+3/+2)", "above_valence_band_eV": {"HSE06": 0.88, "PBE0": 1.25, "r2SCAN": 0.25, "r2SCAN_in_the_large_cell": 0.24}, "below_conduction_band_in_HSE06_eV": 4.8}, {"transition": "(+2/+1)", "above_valence_band_eV": {"HSE06": 2.51, "PBE0": 2.9, "r2SCAN": 1.58, "r2SCAN_in_the_large_cell": 1.61}, "below_conduction_band_in_HSE06_eV": 3.18}, {"transition": "(+1/0)", "above_valence_band_eV": {"HSE06": 1.54, "PBE0": 1.92, "r2SCAN": 0.88, "r2SCAN_in_the_large_cell": 0.87}, "below_conduction_band_in_HSE06_eV": 4.15}]}, "Cu_i": {"stable_charges_in_HSE06": [3, 2, 1, -1], "charge_transition_levels": [{"transition": "(+3/+2)", "above_valence_band_eV": {"HSE06": 0.58, "PBE0": 0.96, "r2SCAN": 0.31, "r2SCAN_in_the_large_cell": 0.33}, "below_conduction_band_in_HSE06_eV": 5.1}, {"transition": "(+2/+1)", "above_valence_band_eV": {"HSE06": 2.4, "PBE0": 2.79, "r2SCAN": 1.68, "r2SCAN_in_the_large_cell": 1.69}, "below_conduction_band_in_HSE06_eV": 3.28}, {"transition": "(+1/-1)", "above_valence_band_eV": {"HSE06": 4.85, "PBE0": 5.25, "r2SCAN": 4.02, "r2SCAN_in_the_large_cell": 4.01}, "below_conduction_band_in_HSE06_eV": 0.84}], "levels_of_metastable_charges_between": [{"transition": "(+1/0)", "above_valence_band_eV": {"HSE06": 5.0, "PBE0": 5.4, "r2SCAN": 4.15, "r2SCAN_in_the_large_cell": 4.14}, "below_conduction_band_in_HSE06_eV": 0.69}, {"transition": "(0/-1)", "above_valence_band_eV": {"HSE06": 4.71, "PBE0": 5.1, "r2SCAN": 3.88, "r2SCAN_in_the_large_cell": 3.87}, "below_conduction_band_in_HSE06_eV": 0.98}]}}, "states": [{"method": "HSE06", "charge": 8, "stable_for_fermi_levels_eV": [0.0, 0.53], "net_spin_μB": 1, "structure": "One O lies between the sites, with 1 S at 1.53 Å, 6 O at 2.30 to 2.77 Å and 3 Hf at 2.34 to 2.75 Å. One S lies between the sites, with 3 O at 1.53 to 1.55 Å and 4 Hf at 2.64 to 3.23 Å. One Cu lies between the sites, with 4 O at 1.87 to 1.93 Å and 2 Hf at 2.55 to 2.56 Å. A 4-fold site of O is empty, 1.08 Å from the O, 2.55 Å from the S and 5.44 Å from the Cu. A 3-fold site of O is empty, 2.18 Å from the O, 1.91 Å from the S and 4.64 Å from the Cu. The two empty sites are 2.99 Å apart. Its largest moments, in μB, are 0.64 on Cu and 0.10 on O.", "energy_eV": {"HSE06": -6966.354}, "of_which_Kumagai_Oba_correction_eV": 7.369, "nearest_atoms": ["O -0.82 -0.52 0.51", "S 0.54 0.11 0.82", "Cu 1.02 2.84 -1.94", "O 0.74 -0.50 2.21", "O 0.18 1.54 1.29", "O 0.49 1.21 -1.17", "O 1.49 4.47 -2.75", "O 0.94 3.63 -0.18", "O 0.99 1.95 -3.66", "O -3.78 -1.46 -0.01", "Hf -0.82 -2.66 -0.56", "O 3.11 -1.06 0.65", "Hf 2.44 0.16 -1.01", "O 0.12 -3.00 1.31", "Hf -1.48 0.59 2.47", "Hf 1.94 -2.36 1.85", "O 1.34 -0.81 -2.44", "Hf -3.03 0.12 -0.98", "Hf -3.55 -2.23 1.85", "O -1.40 -1.11 -1.86", "O -2.19 -1.06 3.26", "O -2.34 1.49 0.70", "Hf -0.98 2.70 -0.36", "Hf 2.90 3.08 -3.66", "O 3.31 1.62 -2.14", "O -2.23 -3.61 0.55"], "next_state_found": {"method": "HSE06", "higher_by_eV": {"HSE06": 0.07}, "net_spin_μB": 1, "structure": "One Cu lies between the sites, with 5 O at 1.90 to 2.48 Å and 2 Hf at 2.54 to 2.56 Å. One S lies between the sites, with 3 O at 1.51 to 1.55 Å and 4 Hf at 2.74 to 3.10 Å. A 4-fold site of O is empty, 3.33 Å from the Cu and 2.00 Å from the S. Those two atoms are 3.88 Å apart. Its largest moments, in μB, are 0.65 on Cu and 0.10 on O."}}, {"method": "HSE06", "charge": 7, "stable_for_fermi_levels_eV": [0.53, 0.64], "net_spin_μB": 0, "structure": "One S lies between the sites, with 3 O at 1.52 to 1.55 Å and 4 Hf at 2.73 to 2.96 Å. One Cu lies between the sites, with 3 O at 1.85 to 2.16 Å and 2 Hf at 2.58 Å. A 3-fold site of O is empty, 2.11 Å from the S and 1.77 Å from the Cu. Those two atoms are 3.77 Å apart. Of the host's other atoms, these have drawn apart: O–Hf from 2.16 to 3.11 Å.", "energy_eV": {"HSE06": -6965.825}, "of_which_Kumagai_Oba_correction_eV": 5.558, "nearest_atoms": ["S -0.26 -1.41 1.32", "Cu 0.37 1.47 -1.04", "O 0.12 -1.63 2.78", "O 0.39 -2.64 0.65", "O -1.75 -1.82 1.41", "O 0.36 2.34 0.60", "O 0.36 0.74 -2.76", "O 0.92 3.35 -1.94", "O -2.14 0.30 -1.02", "Hf -0.91 -0.87 -2.30", "Hf -1.59 1.59 0.64", "Hf 2.02 -1.13 -0.16", "O -0.64 0.75 2.30", "O 0.86 -1.73 -1.73", "Hf 2.23 1.89 -2.77", "O 2.74 0.41 -1.28", "Hf -1.97 -0.51 3.27", "O -2.00 2.89 -0.96", "O 2.25 0.30 1.35", "Hf 1.31 -3.54 2.63", "Hf -1.39 -3.94 0.30"], "next_state_found": {"method": "HSE06", "higher_by_eV": {"HSE06": 0.36}, "net_spin_μB": 0, "structure": "One S lies between the sites, with 3 O at 1.53 to 1.56 Å and 4 Hf at 2.73 to 3.02 Å. One Cu lies between the sites, with 4 O at 1.86 to 2.39 Å and 2 Hf at 2.55 to 2.56 Å. A 3-fold site of O is empty, 2.01 Å from the S and 1.68 Å from the Cu. Those two atoms are 3.22 Å apart. Of the host's other atoms, these have drawn apart: Hf–O from 2.16 to 3.13 Å."}}, {"method": "HSE06", "charge": 6, "stable_for_fermi_levels_eV": [0.64, 1.03], "net_spin_μB": 1, "structure": "One S lies between the sites, with 3 O at 1.63 to 2.09 Å and 4 Hf at 2.56 to 3.18 Å. One Cu lies between the sites, with 4 O at 1.89 to 1.92 Å and 2 Hf at 2.57 to 2.59 Å. A 3-fold site of O is empty, 1.83 Å from the S and 3.50 Å from the Cu. Those two atoms are 3.62 Å apart. Its largest moments, in μB, are 0.65 on Cu.", "energy_eV": {"HSE06": -6965.181}, "of_which_Kumagai_Oba_correction_eV": 4.424, "nearest_atoms": ["S -0.16 0.61 1.38", "Cu 0.31 -1.99 -1.10", "O 0.00 -0.17 2.80", "O -0.43 2.05 2.16", "O 0.39 -1.27 0.65", "O 0.33 -2.83 -2.80", "O 0.80 -0.25 -1.72", "O -0.14 -3.67 -0.29", "O -2.16 1.83 -1.06", "Hf -0.97 0.69 -2.31", "Hf -1.48 3.14 0.47", "Hf 1.97 0.32 -0.02", "O -1.91 -0.86 -0.93", "Hf -1.59 -2.35 0.59", "Hf 2.27 -1.88 -2.79", "Hf -2.06 0.71 3.14", "O 0.40 3.84 0.64", "O 0.26 2.20 -2.81", "O 2.67 -3.32 -1.24", "O 2.34 1.80 1.39", "O -2.53 -0.81 1.71", "Hf -0.91 -4.47 -2.18"], "next_state_found": {"method": "HSE06", "higher_by_eV": {"HSE06": 0.14}, "net_spin_μB": 1, "structure": "One Cu lies between the sites, with 4 O at 1.90 to 1.94 Å and 2 Hf at 2.54 to 2.55 Å. One S lies between the sites, with 2 O at 1.58 to 1.59 Å and 4 Hf at 2.44 to 3.05 Å. A 3-fold site of O is empty, 3.56 Å from the Cu and 1.07 Å from the S. Those two atoms are 4.35 Å apart. Its largest moments, in μB, are 0.63 on Cu, 0.10 on O and 0.10 on O."}}, {"method": "HSE06", "charge": 5, "stable_for_fermi_levels_eV": null, "net_spin_μB": 0, "structure": "One S lies between the sites, with 2 O at 1.62 to 1.64 Å and 5 Hf at 2.50 to 3.15 Å. One Cu lies between the sites, with 3 O at 1.85 to 2.13 Å and 2 Hf at 2.56 Å. A 3-fold site of O is empty, 1.88 Å from the S and 1.80 Å from the Cu. Those two atoms are 3.53 Å apart.", "energy_eV": {"HSE06": -6963.98}, "of_which_Kumagai_Oba_correction_eV": 3.241}, {"method": "HSE06", "charge": 4, "stable_for_fermi_levels_eV": [1.03, 1.51], "net_spin_μB": 1, "structure": "One S lies between the sites, with 1 O at 1.69 Å and 3 Hf at 2.51 to 2.63 Å. One Cu lies between the sites, with 4 O at 1.86 to 1.92 Å and 2 Hf at 2.55 to 2.56 Å. A 3-fold site of O is empty, 1.34 Å from the S and 3.57 Å from the Cu. Those two atoms are 3.74 Å apart. Its largest moments, in μB, are 0.64 on Cu and 0.10 on O.", "energy_eV": {"HSE06": -6963.116}, "of_which_Kumagai_Oba_correction_eV": 2.276, "nearest_atoms": ["S -0.29 0.87 1.11", "Cu 0.40 -2.15 -0.97", "O -0.42 2.04 2.32", "O 0.49 -1.44 0.75", "O 0.38 -2.96 -2.68", "O -0.10 -3.82 -0.17", "O 0.85 -0.40 -1.62", "Hf -0.94 0.61 -2.15", "Hf -1.44 3.03 0.56", "Hf 1.93 0.20 0.15", "O -2.26 1.80 -1.04", "Hf 2.31 -1.96 -2.65", "Hf -1.51 -2.43 0.72", "O -1.87 -0.90 -0.79", "Hf -1.80 0.53 3.24", "O 2.71 -3.42 -1.11", "O 0.30 2.10 -2.66", "O 0.44 3.81 0.78", "O -2.87 1.71 1.60", "O -0.03 -0.52 3.48", "O 2.36 1.69 1.54", "O -2.47 -0.93 1.83", "Hf -0.86 -4.58 -2.05", "O 2.71 1.72 -1.06"], "next_state_found": {"method": "HSE06", "higher_by_eV": {"HSE06": 0.2}, "net_spin_μB": 1, "structure": "One Cu lies between the sites, with 5 O at 1.90 to 2.44 Å and 2 Hf at 2.53 to 2.54 Å. One S lies between the sites, with 1 O at 1.69 Å and 3 Hf at 2.50 to 2.60 Å. A 3-fold site of O is empty, 3.54 Å from the Cu and 1.34 Å from the S. Those two atoms are 4.75 Å apart. Its largest moments, in μB, are 0.63 on Cu, 0.10 on O and 0.10 on O."}}, {"method": "HSE06", "charge": 3, "stable_for_fermi_levels_eV": null, "net_spin_μB": 0, "structure": "One S lies between the sites, with 1 O at 1.69 Å and 4 Hf at 2.44 to 2.99 Å. One Cu lies between the sites, with 3 O at 1.86 to 2.28 Å and 2 Hf at 2.56 Å. A 3-fold site of O is empty, 1.43 Å from the S and 1.76 Å from the Cu. Those two atoms are 2.89 Å apart.", "energy_eV": {"HSE06": -6961.227}, "of_which_Kumagai_Oba_correction_eV": 1.448}, {"method": "HSE06", "charge": 2, "stable_for_fermi_levels_eV": [1.51, 2.12], "net_spin_μB": 1, "structure": "One S lies 0.47 Å from a 3-fold site of O, with 1 Cu at 2.25 Å, 3 Hf at 2.40 to 2.50 Å and 7 O at 2.65 to 2.95 Å. One Cu lies between the sites, with 3 O at 1.91 to 1.94 Å, 1 S at 2.25 Å and 2 Hf at 2.60 to 2.61 Å. Those two atoms are 2.25 Å apart. Its largest moments, in μB, are 0.56 on Cu, 0.13 on S and 0.11 on O.", "energy_eV": {"HSE06": -6960.1}, "of_which_Kumagai_Oba_correction_eV": 0.78, "nearest_atoms": ["S -0.30 0.93 0.55", "Cu 0.30 -0.93 -0.55", "O 0.31 -1.85 1.12", "O 0.34 -0.15 -2.31", "O 0.82 -2.60 -1.41", "Hf 1.87 1.94 0.46", "Hf -1.70 -0.96 1.10", "Hf -0.90 1.49 -1.81", "Hf 2.23 -1.21 -2.29", "O -2.50 0.22 -0.74", "O -2.00 -2.30 -0.47", "O 2.70 0.27 -0.77", "O 0.56 3.43 1.09", "O -0.76 -0.36 2.96", "O 0.91 2.44 -1.47", "O -1.96 2.96 -0.59", "O 2.28 0.37 1.85"], "next_state_found": {"method": "HSE06", "higher_by_eV": {"HSE06": 0.29}, "net_spin_μB": 1, "structure": "One S lies 0.48 Å from a 3-fold site of O, with 1 Cu at 2.21 Å, 3 Hf at 2.38 to 2.46 Å and 8 O at 2.68 to 3.02 Å. One Cu lies between the sites, with 3 O at 1.91 to 1.93 Å, 1 S at 2.21 Å and 2 Hf at 2.58 to 2.63 Å. Those two atoms are 2.21 Å apart. Its largest moments, in μB, are 0.56 on Cu, 0.13 on S and 0.11 on O."}}, {"method": "HSE06", "charge": 1, "stable_for_fermi_levels_eV": [2.12, 4.76], "net_spin_μB": 0, "structure": "One S lies 0.77 Å from a 3-fold site of O, with 1 Cu at 2.22 Å, 3 Hf at 2.41 to 2.56 Å and 8 O at 2.66 to 3.03 Å. One Cu lies between the sites, with 4 O at 2.00 to 2.56 Å, 1 S at 2.22 Å and 3 Hf at 2.59 to 2.78 Å. Those two atoms are 2.22 Å apart.", "energy_eV": {"HSE06": -6957.983}, "of_which_Kumagai_Oba_correction_eV": 0.301, "nearest_atoms": ["S -0.58 0.81 0.48", "Cu 0.58 -0.81 -0.48", "O 0.19 -2.21 0.89", "O 2.48 -0.08 -0.99", "O 0.17 -0.48 -2.59", "Hf 1.67 1.65 0.23", "Hf -1.73 -1.31 0.76", "O 0.71 -3.05 -1.71", "Hf -1.04 1.11 -2.02", "Hf 1.96 -1.60 -2.53", "O 0.46 3.24 0.82", "O -2.61 -0.12 -1.01", "O 2.12 0.04 1.61", "O -0.89 -0.72 2.73", "O -2.15 2.67 -0.85", "O 0.75 2.10 -1.69", "O -2.54 2.51 1.81", "O -3.16 -0.05 1.65"], "next_state_found": {"method": "HSE06", "higher_by_eV": {"HSE06": 0.45}, "net_spin_μB": 0, "structure": "One S lies 0.52 Å from a 3-fold site of O, with 1 Cu at 2.24 Å, 3 Hf at 2.37 to 2.48 Å and 7 O at 2.64 to 3.04 Å. One Cu lies between the sites, with 4 O at 1.91 to 2.41 Å, 1 S at 2.24 Å and 3 Hf at 2.66 to 2.67 Å. Those two atoms are 2.24 Å apart."}}, {"method": "HSE06", "charge": 0, "stable_for_fermi_levels_eV": null, "net_spin_μB": 1, "structure": "One S lies 0.69 Å from a 3-fold site of O, with 1 Cu at 2.20 Å, 3 Hf at 2.42 to 2.54 Å and 8 O at 2.68 to 2.99 Å. One Cu lies between the sites, with 3 O at 1.98 to 2.39 Å, 1 S at 2.20 Å and 4 Hf at 2.66 to 2.84 Å. Those two atoms are 2.20 Å apart. Its largest moments, in μB, are 0.27 on Cu and 0.16 on Hf.", "energy_eV": {"HSE06": -6953.009}, "of_which_Kumagai_Oba_correction_eV": 0}, {"method": "HSE06", "charge": -1, "stable_for_fermi_levels_eV": [4.76, 5.69], "net_spin_μB": 0, "structure": "One Cu lies between the sites, with 3 O at 1.96 to 2.45 Å, 1 S at 2.46 Å and 4 Hf at 2.62 to 2.84 Å. One S lies between the sites, with 4 Hf at 2.38 to 2.69 Å, 1 Cu at 2.46 Å and 7 O at 2.57 to 3.00 Å. A 3-fold site of O is empty, 1.43 Å from the Cu and 1.07 Å from the S. Those two atoms are 2.46 Å apart.", "energy_eV": {"HSE06": -6948.466}, "of_which_Kumagai_Oba_correction_eV": -0.149, "nearest_atoms": ["Cu 0.55 0.92 -0.73", "S -0.57 -0.87 0.54", "O -0.57 2.53 -0.76", "Hf 0.76 0.60 2.15", "Hf 1.34 -1.60 -0.69", "Hf -1.97 1.09 -0.03", "O 2.32 2.16 -1.76", "O 1.81 2.21 0.92", "O -0.98 1.73 1.75", "O 2.35 -0.52 1.16", "O -3.02 -0.45 1.18", "O -0.53 -0.67 3.10", "O -0.35 -2.96 -1.04", "Hf 1.65 0.57 -3.12", "Hf -2.07 -1.92 2.50", "O 0.56 -1.11 -2.60", "O -2.45 -0.41 -1.50", "O -0.10 1.67 -3.38", "Hf 3.32 0.99 -0.11", "Hf 1.21 3.69 -0.51", "O 2.99 -0.50 -1.60", "O -0.95 -3.52 1.82"], "next_state_found": {"method": "HSE06", "higher_by_eV": {"HSE06": 0.06}, "net_spin_μB": 0, "structure": "One Cu lies between the sites, with 3 O at 2.01 to 2.51 Å, 1 S at 2.21 Å and 4 Hf at 2.63 to 2.77 Å. One S lies 0.69 Å from a 3-fold site of O, with 1 Cu at 2.21 Å, 3 Hf at 2.42 to 2.56 Å and 8 O at 2.68 to 2.98 Å. Those two atoms are 2.21 Å apart."}}], "search": {"charges_tried": [-7, -6, -5, -4, -3, -2, -1, 0, 1, 2, 3, 4, 5, 6, 7, 8], "r2SCAN_relaxations_in_the_small_cell": 1074, "r2SCAN_relaxations_in_the_main_cell": 117, "HSE06_relaxations": 73}, "host_crystal": {"lattice": "relaxed in r²SCAN", "primitive_cell_Å": ["5.1140 0.0000 -0.0063", "0.0000 5.1815 0.0000", "-0.8642 0.0000 5.2243"], "atoms_Å": ["Hf 0.8923 0.2168 1.5230", "Hf 3.3574 4.9648 3.6950", "Hf 3.7896 2.8075 1.0828", "Hf 0.4602 2.3740 4.1351", "O -0.1845 3.8465 2.7241", "O 4.4343 1.3350 2.4938", "O 4.0022 1.2557 5.1060", "O 0.2476 3.9258 0.1120", "O 1.6318 0.8613 3.4243", "O 2.6180 4.3202 1.7937", "O 2.1859 3.4521 4.4058", "O 2.0639 1.7294 0.8121"], "static_permittivity_in_r2SCAN_xx_yy_zz": [19.8, 18.3, 15.0], "supercells": {"small": {"atoms": 96, "nearest_image_Å": 10.6}, "main": {"atoms": 144, "nearest_image_Å": 12.4, "matrix": [[-1, 2, -1], [1, 2, 1], [2, -1, -1]], "k_point": [0.23, -0.23, -0.208]}, "large": {"atoms": 288, "nearest_image_Å": 15.9}}}, "notes_on_the_results": {"notes_with_values_in_HSE06_unless_they_name_another_method": ["S_O–Cu_i(+8) has more of the host's atoms off their sites than at +1, so its further carriers may be held by the rearranged host as much as by the defect.", "S_O–Cu_i(+8) has a charge correction of 7.4 eV, so its energy is less sure.", "S_O–Cu_i(+8) fits a point charge poorly, so its correction may be off by 0.4 eV, by a rough estimate.", "S_O–Cu_i(+7) has a charge correction of 5.6 eV, so its energy is less sure.", "S_O–Cu_i(+7) fits a point charge poorly, so its correction may be off by 0.4 eV, by a rough estimate.", "S_O–Cu_i(+6) has a charge correction of 4.4 eV, so its energy is less sure.", "S_O–Cu_i(+6) fits a point charge poorly, so its correction may be off by 0.2 eV, by a rough estimate.", "As the cell gives it, S_O–Cu_i would also take the charge -2 and -3 within 0.3 eV of the conduction band. That isn't counted, as those electrons may be the host's own, and so may those of any level as near to that band.", "S_O–Cu_i(-4) has a state in which atoms of the host have left their sites to take the further electrons, which isn't counted. It would lie under the more positive charges for a Fermi level above 5.60 eV.", "S_O–Cu_i(+7) has a state in which atoms of the host have joined or left their sites, which isn't counted, whether the host or a guest holds the further holes. It would lie under the less positive charges for a Fermi level below 0.74 eV. The state that is given lies 0.10 eV above it.", "S_O(+8) moves, in r²SCAN, by -0.21 eV in the large cell, so its energy isn't converged with the size.", "S_O(+8) has a charge correction of 6.5 eV, so its energy is less sure.", "S_O(+8) fits a point charge poorly, so its correction may be off by 0.3 eV, by a rough estimate.", "S_O(+6) has more of the host's atoms off their sites than at 0, so its further carriers may be held by the rearranged host as much as by the defect.", "S_O(+6) has a charge correction of 3.7 eV, so its energy is less sure.", "S_O(+6) fits a point charge poorly, so its correction may be off by 0.2 eV, by a rough estimate.", "S_O(+6) has a state in which atoms of the host have joined or left their sites, which isn't counted, whether the host or a guest holds the further holes. It would lie under the less positive charges for a Fermi level below 1.60 eV. The state that is given lies 1.44 eV above it.", "The search of S_O–Cu_i went no further than +8, its own limit, though its parts alone reach +11 in all, so near the valence band a level may be missing and the binding too weak.", "In HSE06 the host traps a hole by itself, 0.10 eV from the band's edge, so a further one that a defect holds no more than 0.05 eV deeper isn't counted."]}, "run_times": ["search of many r²SCAN relaxations, four at a time, in the small cell, 19 runs (96 to 97 atoms): 2,004 to 8,477 s each on 16 vCPUs (AMD EPYC, Intel Xeon).", "r²SCAN relaxation, in the main cell, 118 runs: 79 to 1,350 s each on 8 vCPUs (AMD EPYC, Intel Xeon).", "HSE06 band edges, in the primitive cell (12 atoms): 17 s on 32 vCPUs (AMD EPYC).", "r²SCAN band edges, in the primitive cell, 2 runs (12 atoms): 8 to 42 s each on 32 vCPUs (AMD EPYC).", "HSE06 relaxation, in the main cell, 74 runs: 7 to 34 s each on one H100.", "r²SCAN relaxation, in the large cell: 94 s on 32 vCPUs (AMD EPYC).", "r²SCAN relaxation, in the large cell, 10 runs: 7 to 19 s each on one H100.", "PBE0 relaxation, in the main cell, 11 runs: 7 to 19 s each on one H100.", "PBE0 band edges, in the primitive cell (12 atoms): 15 s on 32 vCPUs (AMD EPYC)."]}